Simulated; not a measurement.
{"formula": "Sr2Au3Sn4Bi", "space_group": "P-4m2", "property": "orbital make-up of the electronic states", "method": {"name": "r²SCAN, with Löwdin's projections of the states", "program": "our DFT code", "known_error": "In our tests on 61 crystals, our DFT code and VASP agreed within 0.05 eV on a centre and 1 point on a share nine times in ten, but another choice of orbitals often changes a share by 10 to 60% of itself, and typically moves a centre by 0.1 eV, or by 0.3 for an early metal's d and 0.7 for a metal's p."}, "notes": ["Our DFT code projects the states on free atoms' orbitals, made orthogonal by Löwdin's method, and our own script averages over energy, so counts and shares are approximate.", "A shell's centre is the mean energy of the middle 80% of its filled states, over all its element's atoms, and its marks are the means around their 10% and 90% points. Its count includes its share of the bonds, so a formally empty shell has one too.", "Energies are from the Fermi level, and states are counted down to −12 eV, or −17 for Sn 5s, Sn 5p, Bi 6s and Bi 6p. A shell may have gaps between its marks, so its centre is a mean and needn't be a level. Weight in a distant band can pull a mark far out, and the centre too.", "Densities of states are of both spins, and are converged to about 5%, except beside narrow peaks and in dips. Those at the Fermi level are averaged over about 0.1 eV, so beside a steep edge they take in its tail.", "The rest of the states lies in shells that aren't named, such as most elements' outer s, or in no orbital, as between the atoms. Most metals' empty p shells aren't projected on, so their neighbours' counts and shares take in part of that weight.", "The empty d shell of Sr is projected on for the shares, and not for the counts.", "The d shell of Sr is wide enough to take in part of the neighbours' states, so its weight at the Fermi level can be too high.", "These states are calculated without spin–orbit coupling, which would split Au 5d, Bi 6p and Sn 5p.", "The remaining notes are on the crystal's structure and ground state.", "r²SCAN puts grey tin, the reference for Sn, about 0.1 eV per atom too far below white tin, the metal (against the real difference in Mehl et al., arXiv:2010.07168). So a metal's formation energy can be about 0.1 eV too high for each Sn atom, as our fit to measured intermetallics also finds, with a wide scatter. That changes its energy above the hull only where elemental Sn is a competing phase."], "values": {"filled_shells": {"Au 5d": {"electrons_per_atom": 9.7, "centre_eV": -5.03, "lower_mark_eV": -6.0, "upper_mark_eV": -3.7}, "Sn 5s": {"electrons_per_atom": 1.6, "centre_eV": -7.44, "lower_mark_eV": -9.9, "upper_mark_eV": -2.3}, "Sn 5p": {"electrons_per_atom": 3.1, "centre_eV": -3.13, "lower_mark_eV": -6.8, "upper_mark_eV": -0.6}, "Bi 6s": {"electrons_per_atom": 1.8, "centre_eV": -11.53, "lower_mark_eV": -12.8, "upper_mark_eV": -4.6}, "Bi 6p": {"electrons_per_atom": 3.3, "centre_eV": -4.0, "lower_mark_eV": -8.3, "upper_mark_eV": -1.1}}, "states_at_the_fermi_level_per_eV_per_atom": 0.35, "mean_states_per_eV_per_atom_in_ranges_from_the_fermi_level": {"−1.5 to 0 eV": 0.39, "−0.3 to 0 eV": 0.31, "0 to 0.3 eV": 0.44, "0 to 1.5 eV": 0.4}, "shares_at_the_fermi_level_percent": {"Sn 5p": 50, "Sr 4d": 15, "Au 5d": 8, "Bi 6p": 7, "Sn 5s": 6, "Bi 6s": 3, "the rest": 10}, "states_at_the_fermi_level_per_eV_per_atom_of_its_element": {"Sr 4d": 0.27, "Au 5d": 0.093, "Sn 5s": 0.052, "Sn 5p": 0.45, "Bi 6s": 0.11, "Bi 6p": 0.24}}, "structure": {"cell": {"a": 4.86, "c": 11.503}, "sites": [["Sr", "2g", 0, 0.5, 0.2618], ["Au", "1a", 0, 0, 0], ["Au", "2g", 0, 0.5, 0.6234], ["Sn", "1c", 0.5, 0.5, 0.5], ["Sn", "1d", 0, 0, 0.5], ["Sn", "2g", 0, 0.5, 0.8547], ["Bi", "1b", 0.5, 0.5, 0]], "relaxed_in": "r²SCAN", "starting_structure": "a calculated one from the Alexandria database"}, "ground_state": {"method": "r²SCAN", "program": "our DFT code", "energy_above_hull_meV_per_atom": 99, "magnetic_order": "none"}, "notes_on_the_results": {"notes": ["Within 1.5 eV of the Fermi level the density of states, per eV and atom and averaged over about 0.1 eV, is highest (0.71) at +1.30 eV. Within 1.5 eV of the Fermi level it is lowest (0.25) at +0.70 eV."]}, "run_times": {"this_property": ["Our DFT code, r²SCAN single point with density of states, 2 runs (10 atoms, 147 k-points, 1,176-point k-mesh for the density of states): 34 to 44 s each on 16 vCPUs (AMD EPYC).", "Of these, the runs added for the analysis of the shells (methods run: r²SCAN) used 12 vCPU-minutes.", "Of these, the runs added for the analysis of the Fermi level (methods run: r²SCAN) used 9.1 vCPU-minutes.", "A calculation may also rest on runs that weren't added for it."]}}